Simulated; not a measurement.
{"formula": "Tl4LaNp3O12", "space_group": "Im-3m", "property": "band gap", "method": {"name": "HSE06, without phonons or spin–orbit coupling", "program": "dft", "known_error": "We have no test on such magnets, and in our tests on four magnetic dioxides of actinides HSE06 missed the measured gap by 0.3 eV on average."}, "notes": ["Spin–orbit coupling, which is left out, may narrow this gap.", "In our tests on 202 insulators with thallium, it took 0.15 eV off the gap in the median, and up to 1.0.", "HSE06 with spin–orbit coupling isn't set up here for magnets.", "The remaining notes are on the crystal's structure and ground state.", "A partly filled 5f shell has several states in r²SCAN, and a calculation can end in one that is up to 0.1 eV per atom above the lowest, with another gap and another ranking of the magnetic orders.", "The ground state's moments on neptunium are the spins alone, without the orbital moments that spin–orbit coupling brings. The real moments on neptunium, and their order, may be quite different, or they may vanish.", "r²SCAN puts the filled 5f levels of neptunium too high and the empty ones too low, so the real gap may be much wider than r²SCAN's, as it was by 1.5 to 2 eV in our tests of three dioxides.", "The ground state's band edges weren't searched for again with spin–orbit coupling, so its gap with that may be too wide. The ground state's two gaps alone don't show whether spin–orbit coupling has inverted the bands.", "r²SCAN can choose the wrong magnetic order, or give one to a crystal that really has none."], "caution": "Some of these results are doubtful; see the notes after them.", "values": {"band_gap_eV": 2.75, "gap_type": null, "least_direct_gap_eV": null, "band_gap_with_spin_orbit_eV": null}, "structure": {"cell": {"a": 8.715}, "sites": [["Tl", "8c", 0.25, 0.25, 0.25], ["La", "2a", 0, 0, 0], ["Np", "6b", 0, 0.5, 0.5], ["O", "12d", 0.25, 0, 0.5], ["O", "12e", 0.2739, 0, 0]], "relaxed_in": "r²SCAN", "starting_structure": "a calculated one from the Alexandria database"}, "ground_state": {"method": "r²SCAN", "program": "dft", "energy_above_hull_meV_per_atom": 33, "band_gap_eV": 0.48, "band_gap_with_spin_orbit_eV": 0.1, "magnetic_order": "antiferromagnetic"}, "notes_on_the_results": {"notes": ["Whether the gap is direct is left open, since the calculated cell, of 40 atoms, is nearly 8 copies of a smaller one, whose bands it folds together.", "HSE06's state is the lower of two that were found with the d or f orbitals filled differently, by 3 meV per atom.", "The remaining notes are on the crystal's structure and ground state.", "In its magnetic order, a distortion shifts atoms by up to 0.08 Å, which is averaged out in the structure that is given."]}, "run_times": {"this_property": ["HSE06 single point with band energies, 2 runs (40 atoms, 3×3×3 k-mesh, bands at 5 k-points, spin-polarised): 19 to 25 min each on 32 vCPUs (Intel Xeon).", "PBEsol+U single point, 2 runs (40 atoms, 4 k-points, spin-polarised): 42 to 45 s each on 4 vCPUs (Intel Xeon).", "PBEsol+U search for the lowest filling of the orbitals (40 atoms, 4 k-points, spin-polarised, light settings): 15 min on 4 vCPUs (Intel Xeon).", "Together these used 25 vCPU-hours."]}}